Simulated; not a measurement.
{"formula": "Cu2SiS3", "space_group": "Cmc2_1", "property": "point defect", "of": {"defect": "interstitial S"}, "method": {"name": "DD-RSH-CAM supercell at one k-point, with the atoms relaxed from where r²SCAN left them after a search in PBEsol, and corrected for its size, with r²SCAN's changes of energy in a larger supercell of 144 atoms", "program": "VASP 6.6.1, with our DFT code for the band gap and the permittivities, and pydefect 0.10.1 for the correction", "known_error": "This sort of defect wasn't checked systematically, but donors' levels deeper than 0.1 eV were 0.4 eV from measured ones on average, and anion vacancies' 0.2 eV; those tests had no larger supercell and no relaxation in the hybrid."}, "notes": ["Charges from 0 to −2 were calculated, in a supercell of 72 atoms whose images lie 10.9 Å apart. There, at one mean-value k-point, away from Γ, VASP relaxed 25 defect structures with PBEsol, and then, with r²SCAN, the best at each charge that the defect held. A relaxation stops, often at its first step in the second functional, once it is predicted to gain under 4 meV more in the first or 8 meV in the second, and that gain is counted. One that runs out of steps may have up to 50 meV left. The size correction (after Kumagai and Oba) uses a static permittivity of 9.0 to 10.6 by axis.", "Each charge's spin was chosen in PBEsol, at a k-point that splits degenerate levels, so a higher one may be the true one. Only its likeliest places were calculated, so a lower one may have been missed. Only the nearest neighbours are listed, so longer bonds may be left out.", "The remaining notes are on the crystal's structure and ground state.", "r²SCAN puts Cu's and Ag's filled d levels too high, so such a compound's gap is typically 0.6 to 1.1 eV too narrow, and can close."], "caution": "Some of these results are doubtful; see the notes after them.", "structure": {"cell": {"a": 10.912, "b": 6.351, "c": 6.043}, "sites": [["Cu", "8b", 0.1614, 0.1638, 0], ["Si", "4a", 0, 0.3309, 0.471], ["S", "4a", 0, 0.3448, 0.8429], ["S", "8b", 0.1616, 0.177, 0.375]], "relaxed_in": "r²SCAN", "starting_structure": "a calculated one from the Materials Project"}, "values": {"host_band_gap_eV": 3.01, "stable_charges": [0, -2], "further_charges_may_be_stable": true, "transition_levels": [{"charges": "0/-2", "above_valence_band_eV": 2.19, "below_conduction_band_eV": 0.82}]}, "ground_state": {"method": "r²SCAN", "program": "our DFT code", "energy_above_hull_meV_per_atom": 8, "magnetic_order": "none"}, "notes_on_the_results": {"notes": ["VASP then relaxed the perfect cell and four of the defect's structures in DD-RSH-CAM, on the same lattice. The perfect cell's atoms moved by up to 0.05 Å, which gained 0.50 eV, and the defect's structures were given the same moves beforehand. The valence-band top is the perfect cell's highest level, moved by r²SCAN's step from its k-point to the true top. The gap of 3.01 eV is DD-RSH-CAM's by our DFT code on r²SCAN's structure, plus the 0.16 eV by which relaxing widened it at the cell's k-point. DD-RSH-CAM's share of exact exchange falls from 100% at short range to 13% at long range, which is the inverse of the crystal's electronic permittivity, and is half way between at 0.4 Å. In our tests DD-RSH-CAM gives Cu₂O its measured gap, but makes those of CuCl, CuBr and CuI 0.5 to 0.8 eV too wide.", "With r²SCAN, VASP also relaxed the states that are stable or nearly so in a larger supercell, of 144 atoms whose images lie 14.0 Å apart, and corrected them likewise. That changed their energies by −0.02 eV at 0, +0.11 eV at −1 and +0.02 eV at −2. DD-RSH-CAM wasn't run in that cell, and its energies at those charges are given the same changes.", "As the Fermi level rises through the gap, the defect's charge goes from 0 to −2. (0/−2) lies 2.19 eV above the valence-band top and 0.82 eV below the conduction-band bottom. It takes more than one electron at once (negative U), and there the charge −1 lies 0.41 eV higher. No positive state was found to be stable in the gap.", "Counting from the valence-band top, the study from r²SCAN's energies, in HSE06's gap of 2.4 eV, has (0/−2) at 1.69 eV. That puts (0/−2) 0.70 eV below HSE06's conduction-band bottom.", "At a charge of −2, it has 2 Si at 2.10 to 2.14 Å and 1 Cu at 2.27 Å, and one Cu atom has moved 0.8 Å off its site. At a charge of 0, it has 1 S at 1.98 Å and 1 Si at 2.09 Å, and one S atom has moved 0.9 Å away from it.", "The defect's own relaxation in DD-RSH-CAM gained 0.07 eV at 0, 0.18 eV at −1 and 0.09 eV at −2.", "The following capture's numbers are only for information, and aren't settled, since one of its two states isn't counted as stable. At a charge of −2 the defect can capture a hole from the valence-band top, which frees 1.77 eV. The atoms then move, by 5.7 amu^½ Å in mass-weighted distance, and give 0.46 eV to phonons, so the emission peaks at 1.31 eV. Of that relaxation, 0.03 eV is the correction for the cell's size, mostly for the ions' polarisation beyond it. The motion and its forces are only those within the cell. By the forces that set off that motion, the phonons' mean energy is 31 meV, and so the Huang–Rhys factor is 15. That makes the band 0.28 eV wide at half its height in the cold, and 0.39 eV at 300 K. The two states' parabolas cross 0.93 eV up, which is the classical barrier to capture without light. Any error in DD-RSH-CAM's gap passes into these energies. This capture is at the level (−1/−2), 1.77 eV above the valence-band top and 1.23 eV below the conduction-band bottom. That isn't among the levels above, since the state at a charge of −1 misses being stable by 0.41 eV where it comes nearest. In that state, with one unpaired electron and 71% of the atoms' spin on one Cu, it has 2 Si at 2.12 to 2.18 Å and 1 Cu at 2.19 Å.", "No run was made at a positive charge, since the search stops where PBEsol shows no level of the defect's own for more holes, so such a state isn't ruled out.", "Another form of this crystal is 2 meV per atom lower, so this one may be unstable to a distortion that this supercell can't hold."]}, "run_times": {"this_property": ["Our DFT code, r²SCAN DFPT permittivity and Born charges with their ground state (12 atoms, 72 k-points, further k-points of its own for the field's response): 23 s on 16 vCPUs (AMD EPYC).", "Our DFT code, RPA@r²SCAN dielectric matrix at one q-point with its ground state (12 atoms, 4 k-points, 873 empty bands, 150 eV screening cutoff): 16 s on 16 vCPUs (AMD EPYC).", "Our DFT code, DD-RSH-CAM single point (12 atoms, 60 k-points): 69 s on 16 vCPUs (AMD EPYC).", "Our DFT code, DD-RSH-CAM's screened stand-in single point with band energies (12 atoms, 60 k-points, bands at 7 k-points): 1.8 min on 16 vCPUs (AMD EPYC).", "Our DFT code, r²SCAN single point (12 atoms, 48 k-points): 7 s on 4 vCPUs (AMD EPYC).", "Our DFT code, HSE06 single point with band energies (12 atoms, 60 k-points, bands at 7 k-points): 1.8 min on 16 vCPUs (AMD EPYC).", "Our DFT code, r²SCAN single point with band energies (12 atoms, 90 k-points, bands at 4 k-points): 15 s on 4 vCPUs (AMD EPYC).", "Our DFT code, r²SCAN DFPT Γ-point phonons, permittivity and Born charges with their ground state (12 atoms, 72 k-points, further k-points of its own for the field's response): 42 s on 16 vCPUs (AMD EPYC).", "pydefect, finite-size charge corrections, 28 runs: 2 to 5 s each on 4 vCPUs, summing to 72 s.", "Its runs, timed or not, include those on the perfect crystal, and the semilocal search for the defect's structures."]}}